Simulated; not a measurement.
{"formula": "KAgFe2Cl8", "space_group": "P-3m1", "property": "Bader charges", "method": {"name": "r²SCAN+U+rVV10 (U = 2.5 eV on Fe), with Bader's analysis of the density", "program": "our DFT code", "known_error": "In our tests on over 100 crystals, our DFT code's and VASP's mean charges of an element differed by 0.01 e in the median, and by about 0.3 e at most, in perchlorates, where our DFT code's match a calculation with all the electrons."}, "notes": ["A Bader charge is not an oxidation state: in a salt it's usually smaller, and in an alloy it also counts how the atoms share the space.", "Our own script averages the atoms' charges, and gives any maximum of the density on a bond between two like atoms of a non-metal or metalloid to those atoms.", "The remaining notes are on the crystal's structure and ground state.", "In our tests on five chlorides and bromides, the gap in r²SCAN with a U was up to 1.5 eV too narrow.", "r²SCAN+U+rVV10 can choose the wrong magnetic order, or give one to a crystal that really has none."], "values": {"mean_charges_e": {"K": 0.89, "Ag": 0.72, "Fe": 1.61, "Cl": -0.6}, "mean_basin_volumes_Å3": {"K": 22.7, "Ag": 18.9, "Fe": 11.2, "Cl": 34.0}}, "structure": {"cell": {"a": 7.172, "c": 8.289}, "sites": [["K", "1a", 0, 0, 0], ["Ag", "1b", 0, 0, 0.5], ["Fe", "2d", "1/3", "2/3", 0.2005], ["Cl", "2d", "1/3", "2/3", 0.9375], ["Cl", "6i", 0.1654, 0.8346, 0.2913]], "relaxed_in": "r²SCAN+U+rVV10 (U = 2.5 eV on Fe)", "starting_structure": "a calculated one from the Alexandria database"}, "ground_state": {"method": "r²SCAN+U+rVV10", "program": "our DFT code", "energy_above_hull_meV_per_atom": 62, "magnetic_order": "antiferromagnetic"}, "notes_on_the_results": {"notes": ["The basins leave out 9% of the cell, where the density is under 0.001 electrons per bohr³."]}, "run_times": {"this_property": ["Our DFT code, r²SCAN+U+rVV10 single point with Bader charges (24 atoms, 72 k-points, spin-polarised): 1.8 min on 16 vCPUs (Intel Xeon)."]}}